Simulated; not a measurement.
{"formula": "CuCo2O4", "space_group": "Cm", "property": "altermagnetism and spin splitting", "method": {"name": "r²SCAN+U (U = 3 eV on Cu and 2.3 eV on Co)", "program": "dft", "known_error": "Its classing of a given order agreed with a second analysis for all 137 antiferromagnets in our tests, so it is as sure as the calculated order and structure."}, "notes": ["These values belong to the calculated collinear order, which may well not be the real one, and another order would have others.", "The remaining notes are on the crystal's structure and ground state.", "In our tests on ten oxides and oxychlorides of divalent Cu, the gap in r²SCAN with a U missed measured ones by 0.4 eV on average, and was from 1.0 too narrow to 0.4 too wide.", "r²SCAN+U can choose the wrong magnetic order, or give one to a crystal that really has none.", "Where Cu is beyond divalent, the gap and the moments can be false: r²SCAN with a U gave both to LaCuO₃, whose films are paramagnetic metals (Wang et al., arXiv:2504.07369, 2025).", "With a U, an order of the d orbitals can distort a crystal far more than it really does."], "values": {"is_altermagnet": false, "largest_spin_moment_within_a_sphere_μB": 2.44}, "structure": {"cell": {"a": 9.769, "b": 5.782, "c": 5.867, "beta": 126.47}, "sites": [["Cu", "2a", 0, 0, 0], ["Cu", "2a", 0.3644, 0, 0.1144], ["Co", "2a", 0.0012, 0, 0.4998], ["Co", "2a", 0.6266, 0, 0.8742], ["Co", "4b", 0.2509, 0.2507, 0.4989], ["O", "2a", 0.2469, 0, 0.7089], ["O", "2a", 0.2512, 0, 0.2884], ["O", "2a", 0.7532, 0, 0.7142], ["O", "2a", 0.7599, 0, 0.2898], ["O", "4b", 0.0077, 0.2201, 0.2652], ["O", "4b", 0.4916, 0.2788, 0.7327]], "relaxed_in": "r²SCAN+U (U = 3 eV on Cu and 2.3 eV on Co)", "starting_structure": "a calculated one from the Alexandria database"}, "ground_state": {"method": "r²SCAN+U", "program": "dft", "energy_above_hull_meV_per_atom": 30, "magnetic_order": "antiferromagnetic"}, "notes_on_the_results": {"notes": ["In the calculated order, spins are opposed in all of the Cu1–Cu2 pairs at 3.21 Å and in none of the Co2–Cu1 pairs at 3.26 Å. An element's sites are numbered as they come in the structure. The real crystal's pattern can be another.", "It isn't an altermagnet, since a translation takes one spin's atoms to the other's, which makes the two spins' bands the same at every k-point. None of the orders that were searched is one.", "The remaining notes are on the crystal's structure and ground state.", "The crystal's relaxation began in space group R3m with 14 atoms in the primitive cell, and didn't keep that symmetry.", "Another structure of this formula, one from the Materials Project in space group I4_1/amd, lies 28 meV per atom below the crystal."]}}